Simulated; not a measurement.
{"formula": "GdPd2Si", "space_group": "Pnma", "property": "relaxed structure and formation energy", "method": {"name": "r²SCAN", "program": "dft", "known_error": "On alloys and other crystals with few anions or none in our tests, it missed measured formation enthalpies by 0.05 eV per atom and volumes by 1.5% on average. Its competing phases and elements may have used any of our builds. Put on one zero, their energies agreed within 0.13 meV per atom in nine of ten, but about one magnetic run in fifty ended in another state."}, "notes": ["A learned potential took the relaxation's first steps, and DFT finished it. No distortion of lower symmetry was looked for, except any that an order of spins or orbitals brings, so the crystal may be unstable against one.", "The hull is built from a list of measured and predicted phases of these elements, in the same method. Most of those were relaxed by a learned potential and then loosely by DFT, which in a few left the potential's cell as it was.", "In our tests the cohesive energies of 22 transition metals missed by 0.4 eV per atom on average, and a compound carries its elements' errors in proportion.", "The states at the Fermi level are averaged over about 0.1 eV.", "Our list of phases has no other structure of this formula, so none was compared.", "r²SCAN can choose the wrong magnetic order in a metal."], "caution": "Some of these results are doubtful; see the notes after them.", "values": {"formation_energy_eV_per_atom": -0.959, "energy_above_hull_meV_per_atom": 0, "cohesive_energy_eV_per_atom": 5.18, "band_gap_eV": 0.0, "states_at_fermi_level_per_eV_per_atom": 0.4, "unenhanced_sommerfeld_coefficient_mJ_per_K2_per_mol_of_atoms": 0.94, "density_g_per_cm3": 9.28, "volume_Å3_per_atom": 17.81, "magnetic_order": "ferromagnetic", "kind_of_order_is_decided_in_this_method": false, "net_moment_μB_per_formula_unit": 7.23, "dimensions_of_bonding": 3, "is_polar": false, "nearest_neighbours_Å": {"Pd–Si": 2.49, "Gd–Pd": 2.97}, "neighbours": {"Gd": "10 Pd at 2.97 to 3.51 Å and 3 Si (1 at 2.99, 1 at 3.02 and 1 at 3.03 Å)", "Pd": "3 Si (1 at 2.49, 1 at 2.50 and 1 at 2.62 Å), 4 Pd (1 at 2.74, 1 at 2.89 and 2 at 3.08 Å) and 5 Gd at 2.97 to 3.51 Å", "Si": "6 Pd (2 at 2.49, 2 at 2.50 and 2 at 2.62 Å) and 3 Gd (1 at 2.99, 1 at 3.02 and 1 at 3.03 Å)"}, "shortest_distances_of_other_pairs_Å": {"Gd–Gd": 3.83, "Si–Si": 3.89}, "lowest_mixture_of_other_formulas": [{"formula": "Gd2Pd5Si2", "space_group": "P4/mmm", "share_of_atoms": 0.75, "formation_energy_eV_per_atom": -0.937, "structure_is_by_analogy": true}, {"formula": "GdPdSi", "space_group": "Pmmn", "share_of_atoms": 0.25, "formation_energy_eV_per_atom": -0.989, "structure_is_by_analogy": true}], "energy_above_that_mixture_meV_per_atom": -9}, "structure": {"cell": {"a": 7.427, "b": 6.907, "c": 5.554}, "sites": [["Gd", "4c", 0.0312, 0.25, 0.1439], ["Pd", "8d", 0.1752, 0.0519, 0.5939], ["Si", "4c", 0.3766, 0.25, 0.8539]], "relaxed_in": "r²SCAN", "before_relaxation": {"source": "a calculated one from the Open Quantum Materials Database", "space_group": "Pnma", "cell": {"a": 7.386, "b": 6.966, "c": 5.553}, "sites": [["Gd", "4c", 0.0297, 0.25, 0.1414], ["Pd", "8d", 0.1771, 0.0517, 0.5935], ["Si", "4c", 0.3779, 0.25, 0.8565]]}}, "notes_on_the_results": {"notes": ["The formation energy is relative to ferromagnetic hcp Gd, fcc Pd (ferromagnetic in r²SCAN, unlike the real metal; the moments lower that metal by about 10 meV per Pd atom) and diamond Si.", "The relaxed crystal is itself among the listed phases, one built by analogy with a form of TbPd₂Si.", "The magnetic order is undecided, since the lowest states are too close to rank with confidence."]}, "run_times": {"relaxation_and_ground_state": ["r²SCAN single point (16 atoms, 36 k-points, spin-polarised): 23 s on 4 vCPUs (AMD EPYC).", "r²SCAN relaxation (16 atoms, 144 k-points, spin-polarised, 5 steps): 28 s on 16 vCPUs (AMD EPYC).", "r²SCAN single point, 19 runs (spin-polarised): from 13 s (16 atoms, 160 k-points, light settings) to 1.9 min (32 atoms, 180 k-points) on 16 vCPUs (AMD EPYC), summing to 13 min.", "r²SCAN relaxation (32 atoms, 180 k-points, spin-polarised, 4 steps): 2.5 min on 16 vCPUs (AMD EPYC).", "r²SCAN single point with band energies (16 atoms, 360 k-points, bands at 170 k-points, spin-polarised): 53 s on 16 vCPUs (AMD EPYC).", "Together these used 4.5 vCPU-hours."]}}